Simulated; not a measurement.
{"formula": "RbOH·H2O", "space_group": "Cmc2_1", "property": "point defect", "of": {"defect": "interstitial Li"}, "method": {"name": "r²SCAN supercell at one k-point, searched from several starting structures in PBEsol, corrected for its size, and set against HSE06's band edges", "program": "VASP 6.6.1, with our DFT code for the band edges and the permittivity, and pydefect 0.10.1 for the correction"}, "notes": ["Charges from +1 to −1 were calculated, in a supercell of 72 atoms whose images lie 10.3 Å apart. There, at one mean-value k-point, away from Γ, VASP relaxed seven defect structures with PBEsol, and then, with r²SCAN, the best at each charge that the defect held. A relaxation stops, often at its first step in the second functional, once it is predicted to gain under 4 meV more in the first or 8 meV in the second, and that gain is counted. One that runs out of steps may have up to 50 meV left. The size correction (after Kumagai and Oba) uses a static permittivity of 5.1 to 8.0 by axis.", "Only its likeliest places were calculated, so a lower one may have been missed. Only the nearest neighbours are listed, so longer bonds may be left out.", "The remaining notes are on the crystal's structure and ground state.", "The gap in r²SCAN is typically 20 to 30% too narrow, by our tests."], "caution": "Some of these results are doubtful; see the notes after them.", "values": {"stable_charges": null, "transition_levels": null, "formation_energy_with_fermi_level_at_valence_band_top_eV": null, "formation_energy_with_fermi_level_in_mid_gap_eV": null}, "structure": {"cell": {"a": 4.225, "b": 10.909, "c": 5.973}, "sites": [["Rb", "4a", 0, 0.1526, 0], ["O", "4a", 0, 0.1592, 0.4905], ["O", "4a", 0, 0.4666, 0.1015], ["H", "4a", 0, 0.4892, 0.2582], ["H", "8b", 0.1914, 0.1088, 0.5355]], "relaxed_in": "r²SCAN", "starting_structure": "a calculated one from the Materials Project"}, "ground_state": {"method": "r²SCAN", "program": "our DFT code", "energy_above_hull_meV_per_atom": 0, "magnetic_order": "none"}, "notes_on_the_results": {"notes": ["The band edges are HSE06's, by our DFT code, 6.1 eV apart. Aligned by the mean electrostatic potential, HSE06's valence-band top lies 0.79 eV below r²SCAN's, and its conduction-band bottom 0.28 eV above r²SCAN's, whose gap is 5.07 eV with the supercell's settings. Unless it is said below, a deep level stays put while those edges move, so its depth changes by that edge's shift.", "The defect's levels aren't settled, since at a charge of 0 and −1 the whole cell rearranged. Started from the same rearrangement, the perfect supercell gains nothing that matters in PBEsol, so the rearrangement is the defect's own, and reaches too far for this cell.", "The study goes on without counting those runs of the defect, so none of the numbers below is settled. That leaves no calculated state at a charge of 0 and −1, though one there may be stable. It may lie far lower, so any formation energy below may be far too high, and any charge beyond those that were calculated is a guess. As the Fermi level rises through the gap, the defect's charge goes from +1 to 0. (+1/0) isn't settled: at a charge of 0, a state that holds its electron may be missing. It isn't known whether the defect can turn negative.", "At a charge of +1, it has 4 O at 1.93 to 2.09 Å and 3 H at 2.08 to 2.17 Å.", "Formation energy, not settled: 0.99 eV with the Fermi level in mid-gap (−2.08 eV at the valence-band top and 3.91 eV or less at the conduction-band bottom), under the conditions of growth that favour the defect most, with a chemical potential, counted from the element at 0 K, of −2.24 eV for Li, in equilibrium with H₂ gas at 1000 K and 1 bar, solid RbOH from the Materials Project and solid RbLi₂(OH)₃ (structure by analogy). Where the energy is below zero, the defect would form until it had moved the Fermi level.", "At a charge of 0 and −1 at least one starting structure didn't settle, or rearranged the whole cell, and is left out.", "These further numbers aren't settled. States at a charge of 0 and −1 aren't counted, since the whole cell rearranged. If they are counted, then by r²SCAN's own states, at +1, 0 and −1, (+1/0) lies 0.30 eV below the conduction-band bottom, and the uncounted state at a charge of −1 misses being stable by 0.64 eV. A carrier in a wide orbital is counted from its band edge there, and moves with it from r²SCAN to HSE06. The energy of so spread an electron depends on the cell. At its one k-point, the perfect crystal's lowest empty level lies 0.53 eV above the conduction-band bottom.", "Another form of this crystal is 1 meV per atom lower, so this one may be unstable to a distortion that this supercell can't hold."], "on_the_method": {"known_error": "This sort of defect wasn't checked systematically, but donors' levels deeper than 0.1 eV were 0.4 eV from measured ones on average, and anion vacancies' 0.6 eV; formation energies were 0.5 eV off for Schottky and Frenkel pairs, nearly all in halides, and a like calculation of neutral oxygen vacancies was 0.8 eV off."}}, "run_times": {"this_property": ["Our DFT code, r²SCAN single point (12 atoms, 80 k-points): 7 s on 4 vCPUs (Intel Xeon).", "Our DFT code, HSE06 single point with band energies (12 atoms, 48 k-points, bands at 1 k-point): 20 s on 16 vCPUs (Intel Xeon).", "Our DFT code, r²SCAN single point with band energies (12 atoms, 144 k-points, bands at 4 k-points): 13 s on 4 vCPUs (Intel Xeon).", "Our DFT code, r²SCAN DFPT Γ-point phonons, permittivity and Born charges with their ground state (12 atoms, 80 k-points, further k-points of its own for the field's response): 17 s on 16 vCPUs (AMD EPYC).", "pydefect, finite-size charge corrections, 7 runs: 2 to 3 s each on 4 vCPUs (AMD EPYC), summing to 17 s.", "Its runs, timed or not, include those on the perfect crystal, and any on an element, but not those behind its hull of competing phases."]}}